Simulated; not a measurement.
{"formula": "NiSb3(PO4)6", "space_group": "R3", "property": "orbital make-up of the electronic states", "method": {"name": "r²SCAN+U (U = 2.4 eV on Ni), with Löwdin's projections of the states", "program": "our DFT code", "known_error": "In our tests on eleven compounds of Cr to Ni, VASP's U, which acts on other orbitals than our DFT code's, gave the d states 1 to 9 points more of the valence edge, in one made the lowest empty state another band's, and moved the d states' centre up by up to 0.4 eV and the anion's p down by up to 0.6 in the five where those were compared, while another choice of orbitals often changes a share by 10 to 60% of itself."}, "notes": ["Our DFT code projects the states on free atoms' orbitals, made orthogonal by Löwdin's method, and our own script averages over energy, so counts and shares are approximate.", "A shell's centre is the mean energy of the middle 80% of its filled states, over all its element's atoms, and its marks are the means around their 10% and 90% points. Its count includes its share of the bonds, so a formally empty shell has one too.", "What a shell has below the lowest energy that is counted, as in the 2s bands of N, O and F, is left out, so its count can be short.", "Energies are from the valence-band top, and states are counted down to −12 eV, or −17 for Sb 5s. A shell may have gaps between its marks, so its centre is a mean and needn't be a level. Weight in a distant band can pull a mark far out, and the centre too.", "The U lowers the filled states of the shell that it acts on and raises the empty ones, so these figures depend on its size.", "The shares of the highest filled and the lowest empty state are means over any states that are degenerate with them. Those within 0.3 eV can differ, since a flatter band nearby can outweigh that state.", "The rest of the states lies in shells that aren't named, such as most elements' outer s, or in no orbital, as between the atoms. Most metals' empty p shells aren't projected on, so their neighbours' counts and shares take in part of that weight.", "These states are calculated without spin–orbit coupling, which would split Sb 5p.", "The remaining notes are on the crystal's structure and ground state.", "In our tests on oxides, the gap in r²SCAN with a U missed measured ones by 0.5 eV on average, and was about as often too wide as too narrow.", "r²SCAN+U can choose the wrong magnetic order, or give one to a crystal that really has none."], "caution": "The crystal's structure or ground state is in some doubt; see the notes after the results.", "values": {"filled_shells": {"Ni 3d": {"electrons_per_atom": 7.7, "centre_eV": -4.37, "lower_mark_eV": -6.9, "upper_mark_eV": -1.3}, "Sb 5s": {"electrons_per_atom": 0.6, "centre_eV": -10.38, "lower_mark_eV": -11.6, "upper_mark_eV": -5.2}, "Sb 5p": {"electrons_per_atom": 1.1, "centre_eV": -7.0, "lower_mark_eV": -9.1, "upper_mark_eV": -3.0}, "P 3p": {"electrons_per_atom": 1.1, "centre_eV": -5.31, "lower_mark_eV": -8.2, "upper_mark_eV": -2.2}, "O 2p": {"electrons_per_atom": 5.0, "centre_eV": -2.97, "lower_mark_eV": -7.5, "upper_mark_eV": -0.5}}, "shares_within_0.3_eV_of_the_valence_band_top_percent": {"O 2p": 94, "Ni 3d": 3, "P 3p": 1, "the rest": 2}, "shares_within_0.3_eV_of_the_conduction_band_bottom_percent": {"Ni 3d": 75, "O 2p": 23, "P 3p": 1, "the rest": 1}, "shares_of_the_highest_filled_state_percent": {"O 2p": 92, "Ni 3d": 5, "P 3p": 1, "the rest": 2}, "shares_of_the_lowest_empty_state_percent": {"Ni 3d": 75, "O 2p": 22, "P 3p": 2, "the rest": 1}, "other_spins_edge_below_the_valence_band_top_eV": 0.0, "other_spins_edge_above_the_conduction_band_bottom_eV": 2.68, "top_and_bottom_have_opposite_spins": true}, "structure": {"cell": {"a": 8.273, "c": 22.217}, "sites": [["Ni", "3a", 0, 0, -0.0009], ["Sb", "3a", 0, 0, 0.2092], ["Sb", "3a", 0, 0, 0.4945], ["Sb", "3a", 0, 0, 0.7034], ["P", "9b", 0.0025, 0.7127, 0.6033], ["P", "9b", 0.004, 0.2848, 0.0994], ["O", "9b", 0.0001, 0.8028, 0.5426], ["O", "9b", 0.0334, 0.2027, 0.4418], ["O", "9b", 0.0835, 0.2213, 0.7537], ["O", "9b", 0.0855, 0.2201, 0.0515], ["O", "9b", 0.1429, 0.4612, 0.8279], ["O", "9b", 0.1647, 0.6969, 0.9301], ["O", "9b", 0.1968, 0.7565, 0.6176], ["O", "9b", 0.1976, 0.7532, 0.319]], "relaxed_in": "r²SCAN+U (U = 2.4 eV on Ni)", "starting_structure": "a calculated one from the Alexandria database"}, "ground_state": {"method": "r²SCAN+U", "program": "our DFT code", "energy_above_hull_meV_per_atom": 13, "magnetic_order": "ferromagnetic", "kind_of_order_is_decided_in_this_method": false}, "notes_on_the_results": {"notes": ["The remaining notes are on the crystal's structure and ground state.", "The magnetic order is undecided, since the lowest states are too close to rank with confidence. The spins lie 8.3 Å or more apart and hardly couple, so they would be paramagnetic at all but the lowest temperatures.", "The electrons with a U may settle in several states, and this is the lowest that a search found in this cell."]}, "run_times": {"this_property": ["Our DFT code, r²SCAN+U single point with density of states (34 atoms, 4×4×4 k-mesh, 8×8×8 k-mesh for the density of states, spin-polarised): 3.5 min on 16 vCPUs (AMD EPYC)."]}}